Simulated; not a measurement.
{"formula": "KV2Br6", "space_group": "C2/m", "property": "Bader charges", "method": {"name": "r²SCAN+U+rVV10 (U = 1 eV on V), with Bader's analysis of the density", "program": "our DFT code", "known_error": "In our tests on over 100 crystals, our DFT code's and VASP's mean charges of an element differed by 0.01 e in the median, and by about 0.3 e at most, in perchlorates, where our DFT code's match a calculation with all the electrons."}, "notes": ["A Bader charge is not an oxidation state: in a salt it's usually smaller, and in an alloy it also counts how the atoms share the space.", "Our own script averages the atoms' charges, and gives any maximum of the density on a bond between two like atoms of a non-metal or metalloid to those atoms.", "Electrons between the atoms, as in an electride, count as an atom's unless the density has a maximum there.", "The remaining notes are on the crystal's structure and ground state.", "r²SCAN+U+rVV10 can choose the wrong magnetic order, or give one to a crystal that really has none.", "With a U, an order of the d orbitals can distort a crystal far more than it really does."], "caution": "The crystal's structure or ground state is in some doubt; see the notes after the results.", "values": {"mean_charges_e": {"K": 0.86, "V": 1.51, "Br": -0.65}, "mean_basin_volumes_Å3": {"K": 22.0, "V": 11.1, "Br": 37.5}}, "structure": {"cell": {"a": 6.698, "b": 11.612, "c": 7.047, "beta": 90.55}, "sites": [["K", "2a", 0, 0, 0], ["V", "4h", 0, 0.3328, 0.5], ["Br", "4i", 0.3745, 0, 0.287], ["Br", "8j", 0.1845, 0.1836, 0.7093]], "relaxed_in": "r²SCAN+U+rVV10 (U = 1 eV on V)", "starting_structure": "a calculated one from the Alexandria database"}, "ground_state": {"method": "r²SCAN+U+rVV10", "program": "our DFT code", "energy_above_hull_meV_per_atom": 25, "magnetic_order": "ferromagnetic", "kind_of_order_is_decided_in_this_method": false}, "notes_on_the_results": {"notes": ["The remaining notes are on the crystal's structure and ground state.", "The crystal's structure is within 0.1 Å of space group P-31m.", "The crystal's relaxation began in space group P-31m with 9 atoms in the primitive cell, and didn't keep that symmetry.", "The magnetic order is undecided, since the lowest states are too close to rank with confidence.", "The crystal comes out as a metal with its U, which suits insulators: a U favours moments, and an order of charges or orbitals that would open a gap can be missed."]}, "run_times": {"this_property": ["Our DFT code, r²SCAN+U+rVV10 single point with Bader charges (9 atoms, 360 k-points, spin-polarised): 41 s on 16 vCPUs (Intel Xeon)."]}}